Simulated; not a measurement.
{"material": "amorphous Sb₄₂Se₅₈", "family": "infrared chalcogenide glasses", "design": {"base": "Se", "second": "Sb", "second_percent": 42, "third": null, "third_percent": 0, "fourth": null, "fourth_percent": 0}, "nominal_atomic_percent": {"Sb": 42.0, "Se": 58.0}, "method": "One cell of this glass, which learned potentials quenched from the melt and DFT then relaxed. One cell's values scatter about the glass's. The melts were cooled under a load, which was chosen to bring six trial glasses near their measured densities. So fast a quench leaves more disorder than a real glass has, and the composition may really crystallise or unmix. VASP then calculated the cells in r²SCAN+rVV10 at one k-point, without spin. A cell counts as relaxed if no force is over 0.15 eV/Å. A learned potential proposes how the ions follow a strain or a field, and directions in which it slides are pinned. That can leave one cell's modulus a fifth too high. The moduli are Voigt's averages, an upper bound. Neighbours are counted within 0.4 Å of the sum of their covalent radii but not across four-membered rings, and their means are over the atoms. The mean bond length averages each kind of bond's median. The formation energy is from the elements' crystals and molecules, whose runs had their own cutoff and k-meshes, with no correction. The electrons' responses are plain r²SCAN's. The spectrum is of independent electrons on a finer mesh, with the empty bands raised by HSE06's shift. Tauc's line is fitted where α is 100,000 to 400,000 per cm. The index is at 1550 nm, from that spectrum alone. The index leaves out the defects' absorption, below the Tauc gap or under 0.25 eV in r²SCAN. A nearly gapless cell's index can be a fifth from the others'.", "check_against_measurements": {"summary": "Against measurements on chalcogenide films and glasses, this method's mean error, and its root-mean-square error in a change, were: density 3% low and 4% (32 cases, and 1 with no value); Young's modulus 14% low and 20% (32 cases); index 7% high and 11% (18 cases); dielectric constant κ 4% high and 24% (8 cases, and 2 with no value); Tauc gap 22% low and 29% (27 cases). Over amorphous materials of all sorts, they were 1% high and 2% for 50 bond lengths, and 1% high and 13% for 53 coordination numbers. Between like materials the Tauc gap did no better than predicting no change. There were too few cases to judge dielectric constant κ. No formation energy or thermal conductivity was compared.", "properties": {"density": {"bar": "met", "least_change_taken_as_resolved": "10%"}, "Young's modulus": {"bar": "missed, with an error in a change of 20%, against a bar of 13% and 44% for predicting no change", "least_change_taken_as_resolved": "22%"}, "refractive index": {"bar": "missed, with an error in a change of 11%, against a bar of 3.5% and 22% for predicting no change", "least_change_taken_as_resolved": "13%"}, "mean bond length": {"bar": "missed, with an error in a change of 2.7% among films, against a bar of 2% and 22% for predicting no change", "least_change_taken_as_resolved": "4%"}, "mean coordination number": {"bar": "missed, with an error in a change of 13% (15% among films), against a bar of 10% and 69% for predicting no change", "least_change_taken_as_resolved": "17%"}}, "failed": {"Tauc gap, between like materials": "an error in a change of 29%, against a bar of 9% and 24% for predicting no change"}}, "atoms_in_the_cell": {"Sb": 42, "Se": 58}, "density_g_per_cm3": 5.291, "youngs_modulus_gpa": 21.896, "mean_coordination": 2.66, "mean_bond_length_angstrom": 2.679, "formation_energy_ev_per_atom": -0.191, "static_dielectric_constant": 35.077, "refractive_index": 3.496, "tauc_gap_ev": 1.284, "bulk_modulus_gpa": 16.872, "shear_modulus_gpa": 8.529, "electronic_dielectric_constant": 11.326, "hse06_gap_between_levels_at_gamma_ev": 1.431, "failures": [], "structure_from_the_learned_potential": {"cubic_cell_side_angstrom": 14.354, "positions_angstrom": {"Sb": [[5.747, 7.697, 2.96], [11.174, 12.74, 7.119], [7.159, 5.094, 11.635], [3.725, 9.336, 11.795], [1.249, 2.743, 13.955], [10.903, 5.961, 11.973], [12.294, 8.745, 5.254], [5.017, 12.281, 9.961], [8.263, 8.653, 6.403], [13.051, 6.175, 8.475], [2.377, 7.183, 8.863], [8.034, 0.404, 12.698], [5.566, 11.505, 0.032], [2.411, 7.662, 3.186], [4.83, 4.216, 0.838], [1.919, 10.822, 0.443], [0.587, 0.182, 10.961], [12.211, 13.444, 13.306], [0.915, 9.305, 10.254], [8.79, 5.314, 8.287], [0.877, 5.979, 5.026], [6.741, 4.436, 4.923], [11.742, 13.314, 3.09], [13.443, 2.463, 4.276], [7.656, 0.671, 6.665], [1.275, 12.314, 3.904], [6.583, 11.331, 4.237], [6.106, 8.495, 9.375], [1.263, 2.239, 7.542], [9.452, 2.057, 3.509], [9.907, 10.922, 1.06], [0.282, 6.746, 12.169], [8.52, 5.461, 1.22], [4.957, 3.743, 8.47], [10.349, 11.308, 10.605], [3.877, 13.674, 6.328], [11.795, 1.548, 8.732], [0.14, 10.851, 7.87], [11.519, 7.578, 0.46], [11.92, 2.137, 0.611], [4.322, 0.709, 13.126], [0.598, 6.063, 1.539]], "Se": [[11.284, 0.886, 5.081], [12.847, 1.752, 11.075], [9.004, 12.326, 12.771], [0.436, 14.053, 13.512], [6.457, 14.128, 0.373], [7.769, 3.332, 9.671], [1.168, 1.068, 5.204], [4.309, 5.602, 3.61], [2.674, 11.334, 5.823], [9.047, 10.71, 4.965], [13.657, 0.671, 2.217], [12.909, 6.58, 3.912], [5.431, 9.162, 5.2], [3.705, 12.353, 1.656], [3.111, 1.711, 1.077], [1.294, 4.047, 3.208], [3.366, 12.127, 12.029], [9.93, 0.573, 1.225], [7.153, 10.251, 1.75], [12.589, 11.705, 0.849], [2.847, 4.145, 6.817], [8.519, 7.05, 10.428], [6.057, 5.797, 7.226], [11.465, 3.992, 2.262], [3.697, 8.933, 0.15], [11.21, 4.624, 9.681], [12.801, 11.85, 11.393], [0.748, 9.995, 2.676], [10.633, 7.358, 6.745], [7.973, 10.187, 8.483], [6.19, 12.642, 6.966], [13.863, 8.514, 14.148], [13.277, 3.403, 7.171], [10.677, 8.879, 2.556], [0.778, 5.183, 9.766], [0.214, 8.535, 6.65], [11.868, 10.449, 8.177], [9.769, 13.497, 9.297], [9.985, 9.213, 13.449], [9.298, 4.134, 12.991], [2.324, 5.262, 13.946], [13.318, 13.984, 7.943], [4.022, 6.579, 10.8], [12.823, 8.045, 10.466], [5.436, 2.051, 6.496], [2.26, 2.205, 11.553], [13.224, 11.975, 4.881], [3.831, 9.929, 8.803], [3.197, 13.842, 8.821], [7.604, 0.195, 4.132], [6.325, 9.586, 11.725], [8.965, 3.439, 6.021], [7.271, 3.306, 1.944], [8.034, 6.58, 3.833], [5.526, 3.026, 12.921], [13.073, 4.821, 12.95], [6.185, 0.353, 10.854], [6.357, 6.438, 0.084]]}}, "structure_relaxed_by_dft": {"cubic_cell_side_angstrom": 14.49, "positions_angstrom": {"Sb": [[6.211, 7.67, 3.083], [11.336, 12.931, 7.353], [7.437, 5.296, 11.771], [3.836, 9.202, 11.72], [1.295, 2.841, 14.083], [11.197, 6.377, 12.448], [12.328, 8.785, 5.109], [5.213, 12.286, 9.975], [8.521, 9.013, 6.102], [13.125, 6.329, 8.454], [2.334, 7.286, 8.837], [8.112, 0.309, 12.625], [5.392, 11.642, 14.205], [2.56, 7.763, 3.169], [5.083, 4.293, 0.672], [1.913, 10.763, 0.358], [0.452, 0.412, 11.046], [12.355, 13.53, 13.558], [0.889, 9.453, 10.276], [9.061, 5.373, 8.38], [0.968, 6.081, 4.996], [6.494, 4.166, 5.119], [11.934, 13.385, 3.008], [13.461, 2.509, 4.32], [7.73, 0.683, 6.895], [1.313, 12.299, 3.863], [6.485, 11.597, 4.336], [6.393, 8.454, 9.351], [1.346, 2.121, 7.44], [9.45, 2.019, 3.674], [9.79, 10.662, 1.999], [0.429, 6.76, 12.215], [8.673, 5.379, 1.269], [4.948, 3.869, 8.678], [10.419, 11.438, 10.851], [3.72, 13.703, 6.586], [11.962, 1.759, 8.682], [0.187, 10.907, 7.835], [11.713, 7.642, 0.563], [11.806, 2.144, 0.67], [4.409, 0.881, 13.011], [0.68, 6.181, 1.511]], "Se": [[11.379, 0.936, 5.148], [12.851, 1.945, 11.111], [9.026, 12.374, 12.938], [0.42, 14.295, 13.577], [6.391, 14.32, 0.094], [7.863, 3.511, 9.818], [1.111, 1.096, 5.06], [4.472, 5.775, 3.511], [2.761, 11.333, 5.785], [8.98, 11.482, 5.217], [13.697, 0.802, 2.194], [13.066, 6.554, 3.976], [5.631, 9.218, 5.232], [3.626, 12.49, 1.452], [3.276, 1.769, 0.876], [1.324, 4.157, 3.19], [3.581, 12.126, 12.168], [9.898, 0.503, 1.376], [7.181, 10.649, 1.889], [12.9, 11.886, 0.981], [2.941, 4.071, 6.85], [8.758, 7.187, 10.433], [5.981, 5.749, 7.171], [11.392, 4.011, 2.309], [3.879, 9.055, 0.132], [11.328, 4.664, 9.571], [12.89, 11.968, 11.605], [0.771, 10.011, 2.661], [10.806, 7.674, 6.903], [8.042, 10.25, 8.432], [6.07, 12.736, 7.1], [14.042, 8.552, 14.105], [13.554, 3.394, 7.213], [9.993, 8.449, 3.308], [0.759, 5.291, 9.682], [0.176, 8.615, 6.612], [12.072, 10.645, 8.316], [9.852, 13.574, 9.471], [9.97, 9.352, 14.194], [9.565, 4.409, 13.184], [2.318, 5.388, 14.016], [13.498, 14.19, 8.112], [3.989, 6.567, 10.75], [13.032, 8.139, 10.484], [5.413, 1.881, 6.998], [2.117, 2.441, 11.622], [13.426, 12.197, 4.904], [3.987, 9.927, 8.963], [3.103, 13.609, 9.108], [7.496, 0.272, 4.325], [6.45, 9.421, 11.777], [8.809, 3.256, 6.249], [7.35, 3.176, 1.634], [8.073, 6.095, 4.203], [5.56, 3.238, 12.738], [13.276, 4.911, 12.995], [6.303, 0.322, 10.758], [6.561, 6.514, 0.089]]}}, "run_times": ["melt and quench on a learned NEP in LAMMPS, and an anneal on PET-MAD-S 1.6, 6 runs (100 atoms): 662 to 913 s each on 4 vCPUs (Intel Xeon).", "r²SCAN+rVV10 relaxation in VASP, 5 runs (100 atoms): 986 to 2,058 s each on 16 vCPUs (AMD EPYC, Intel Xeon).", "r²SCAN response to a field in VASP, 4 runs (100 atoms): 1,346 to 2,521 s each on 16 vCPUs (AMD EPYC, Intel Xeon).", "r²SCAN+rVV10 force constants in VASP, 4 runs (100 atoms): 414 to 685 s each on 16 vCPUs (AMD EPYC, Intel Xeon).", "r²SCAN+rVV10 elastic constants in VASP, 5 runs (100 atoms): 738 to 997 s each on 16 vCPUs (AMD EPYC, Intel Xeon).", "HSE06 levels in VASP, 4 runs (100 atoms): 168 to 626 s each on 16 vCPUs (AMD EPYC, Intel Xeon).", "r²SCAN optical spectrum in VASP, 4 runs (100 atoms): 338 to 1,038 s each on 16 vCPUs (AMD EPYC, Intel Xeon)."]}